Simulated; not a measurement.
{"step": "CH2C(CH)CH2* → CH2CCH2* + CH*", "face": "RhAl(110)", "about": "Part of a network of reactions for the thermal atomic layer deposition of RhAl on itself. The slab was cut from the crystal at rev-vdW-DF2's lattice (a = 2.990 Å), and is 6.4 Å thick, with its lowest 50% of atoms held and Al and Rh outermost. In rev-vdW-DF2 it had the lowest surface energy of 8 endings of 5 low-index faces that aren't polar, each in its smallest cell, at chemical potentials midway between those of the film's equilibria with its two neighbouring solids. In rev-vdW-DF2's tests of this slab with Cl, CO and an adatom, a finer k-mesh than the energies' moved an energy of adsorption by up to 0.04 eV (2.3%), a wider cell (where the site was the same) by 0.009 eV (0.5%), and more held layers by 0.06 eV (3.7%), where the percentages are of those energies' mean size.", "method": "Plane-wave PAW DFT in our DFT code. rev-vdW-DF2 made the structures and vibrations, from starts that learned potentials proposed, and r²SCAN+rVV10, optB88-vdW and RPBE are single points on those structures. optB88-vdW is close kin to rev-vdW-DF2, so their agreement shows little, and RPBE has no dispersion, so it binds large fragments too weakly. A star marks what is adsorbed. Each fragment is alone in its cell on a clean face, where a film that grows is crowded and rough. Energies are electronic, with no zero-point energy unless they say so. The slab is Al32Rh32, with its lowest 32 atoms held, in a cell of 1.01 nm² by 22.5 Å, with a dipole correction. Its k-mesh is 2×2 shifted for structures and 3×3 for energies, which are extrapolated from a Gaussian smearing of 0.2 eV. Each energy had a search for lower electronic states. rev-vdW-DF2's also tested for a magnet, and the other methods have spin only where it found one. Wavenumbers are with the slab held still, so by the reduced mass the stretch of a bond to one of its atoms is too low, by up to about half where that atom is much the lighter. Reactants and products are each at their lowest found, and apart, from runs that aren't among those timed here. Atoms count as bonded within 1.22 times the sum of their covalent radii plus 0.1 Å, and hollows of different stacking aren't told apart.", "search": "The learned potential PET-MAD began 18 scans and 40 guesses with the bonds half made, and refined the lowest, which it also tried at 24 other places. Another learned potential climbed from 32 copies of the lowest tops. DFT tried 1 of the lowest paths, and a lower one may exist. Moves between sites and conformers are taken to be faster than the step. One calculator jumped between all these structures, which is the likely cause of any warning on its trajectory's energy.", "known_errors": ["Against 15 barriers of small molecules on Ru, Rh, Ir and NiAl, derived from measurements (three are those of functionals that match molecular beams, one of them RPBE), the mean absolute error was 0.41 eV (46% of the mean size) in rev-vdW-DF2, 0.50 (55%) in r²SCAN+rVV10, 0.35 (39%) in optB88-vdW and 0.16 (18%) in RPBE. On average rev-vdW-DF2 put the 7 from the gas 0.56 eV (77%) too low, the 5 splittings on the surface 0.29 eV (31%) too low and the 3 recombinations 0.28 eV (22%) too high. In rev-vdW-DF2, 29 differences between them of over 0.2 eV (0.87 on average) were 58% off, and 86% had the right sign. So rev-vdW-DF2 missed our pass mark (0.2 eV and 25%, with differences under 50% off and 85% right in sign). RPBE met it. Trends between faces are barely tested. No measured case had a halogen, a precursor or a large ligand, or was on Mo or a silicide.", "A random 162 steps were searched again on PET-MAD alone, about three times as hard and from another seed. In rev-vdW-DF2 its top was over 0.1 eV lower (about 14% of a typical barrier) in 24, and that much higher in 11. Only 10 of the lower ones were converged saddles that lead to the products, and those were at most 0.5 eV lower.", "As a test of the program alone, VASP made r²SCAN+rVV10 single points on the same structures for 1099 steps of smaller fragments without spin. Its barriers differed from our DFT code's by a mean 0.004 eV (0.6% of their mean size), and by at most 0.03."], "outcome": "The top is a saddle that was converged on DFT's forces, with a negative curvature along its mode. DFT relaxations from its two sides gave the structures before and after it. Those could stop at 0.05 eV/Å, so either may be a shelf and no true minimum.", "top_above_the_reactants_eV": {"rev-vdW-DF2": 0.83, "r²SCAN+rVV10": 0.86, "optB88-vdW": 0.87, "RPBE": 0.85, "range": "0.04 eV, 5% of their mean size (0.04 eV without RPBE)"}, "reaction_energy_eV": {"rev-vdW-DF2": 0.42, "r²SCAN+rVV10": 0.41, "optB88-vdW": 0.34, "RPBE": 0.48, "range": "0.14 eV, 34% of their mean size (0.08 eV without RPBE)", "signs": "agree"}, "rates": {"about": "By transition-state theory, at kT/h over the highest in free energy of the top and the two sides, with no tunnelling, diffusion or count of equivalent paths. Where two fragments meet, a constant is per site, and is to be multiplied by both coverages. The adsorbate's atoms vibrate harmonically on a rigid slab, with imaginary modes and those under 50 cm⁻¹ raised to that, which understates the entropy of what is loosely bound.", "°C": [200, 300, 400], "forward": {"rev-vdW-DF2_zero_point_change_to_the_top_eV": -0.13, "rev-vdW-DF2_prefactor_over_the_top_at_300_°C_per_s": "1.9e+13", "log10_rate_constant_per_s": {"rev-vdW-DF2": [5.7, 7.1, 8.1], "r²SCAN+rVV10": [5.4, 6.8, 7.9], "optB88-vdW": [5.3, 6.8, 7.8], "RPBE": [5.5, 6.9, 7.9], "range": [0.4, 0.3, 0.3], "range_without_RPBE": [0.4, 0.3, 0.3]}}, "backward": {"rev-vdW-DF2_zero_point_change_to_the_top_eV": -0.03, "rev-vdW-DF2_prefactor_over_the_top_at_300_°C_per_s": "7.5e+12", "log10_rate_constant_per_s": {"rev-vdW-DF2": [8.9, 9.6, 10.1], "r²SCAN+rVV10": [8.4, 9.2, 9.8], "optB88-vdW": [7.5, 8.5, 9.2], "RPBE": [9.2, 9.9, 10.4], "range": [1.7, 1.4, 1.2], "range_without_RPBE": [1.4, 1.1, 0.9]}}}, "in_rev-vdW-DF2": {"apart": {"CH2C(CH)CH2*": "C to 1 Al and 1 Rh; C to 1 Rh (×3)", "CH2CCH2*": "C to 1 Rh (×2); C to 1 Al and 2 Rh", "CH*": "C to 2 Al and 2 Rh"}, "along_the_path": {"before": {"eV_against_the_top_on_the_structures_mesh": -0.74, "parting_C1–C3_Å": 1.52, "bonded": "C to 1 Al and 2 Rh; C to 1 Al; C to 1 Rh (×2)"}, "top": {"eV_against_the_top_on_the_structures_mesh": 0.0, "parting_C1–C3_Å": 2.42, "bonded": "C to 1 Al and 2 Rh; C to 1 Al; C to 1 Rh (×2)"}, "after": {"eV_against_the_top_on_the_structures_mesh": -0.17, "parting_C1–C3_Å": 3.37, "bonded": "C to 2 Al and 2 Rh; C to 1 Al; C to 1 Rh (×2)"}}, "at_the_top": {"bonds_to_the_slab_Å": {"C1–Rh(s)": [2.06, 2.06], "C1–Al(s)": [2.06], "C3–Al(s)": [2.05], "C4–Rh(s)": [2.21], "C7–Rh(s)": [2.21]}, "own_bonds_Å": {"C1–H2": 1.1, "C3–C4": 1.43, "C4–H5": 1.1, "C4–H6": 1.1, "C3–C7": 1.43, "C7–H8": 1.1, "C7–H9": 1.1}, "bader_charge_e": -1.23, "bader_charges_e": {"C1": -0.65, "H2": 0.08, "C3": -0.5, "C4": -0.12, "H5": 0.03, "H6": 0.01, "C7": -0.12, "H8": 0.01, "H9": 0.03}, "work_function_eV": {"clean": 5.05, "with_it": 4.5}, "d_band_centre_of_the_bonded_atoms_when_clean_eV": -1.61, "largest_move_of_a_slab_atom_Å": 0.21, "wavenumbers_cm-1": "22 82 180 209 316 335 377 412 479 558 659 694 708 775 867 923 926 937 1101 1287 1411 1417 2953 2957 3015 3017 3030", "structure_Å": "C1 0.00 0.00 1.25; H2 -0.04 0.03 2.34; C3 1.96 -1.38 1.61; C4 1.63 -2.71 2.00; H5 2.30 -3.23 2.70; H6 0.57 -2.88 2.24; C7 3.10 -0.61 2.00; H8 2.91 0.44 2.24; H9 3.81 -1.07 2.71; Al(s) 1.19 -0.84 -0.21; Rh(s) -1.39 -0.74 -0.08; Rh(s) 0.23 1.55 -0.08; Rh(s) 2.06 -3.32 -0.08; Rh(s) 3.81 -0.85 -0.08"}}, "doubts": ["Some of these results are doubtful; see the notes after them."], "notes_on_the_results": {"doubts": ["On a rigid slab the saddle has no imaginary mode, so its lowest one is left out of the rates."]}, "run_times": ["a search for a fragment's poses with the learned potential PET-MAD (73 atoms): 385 s on 16 vCPUs (Intel Xeon).", "a search for a step's saddles with the learned potential PET-MAD (73 atoms): 317 s on 16 vCPUs (AMD EPYC).", "rev-vdW-DF2 search for a saddle and its ends in our DFT code, with the learned potential PET-MAD choosing the steps (73 atoms): 520 s on 16 vCPUs (Intel Xeon).", "rev-vdW-DF2 relaxation of a slab in our DFT code (64 atoms): 21 s on 16 vCPUs (AMD EPYC).", "rev-vdW-DF2 single point on a slab in our DFT code, with a search for lower electronic states, 3 runs (64 to 73 atoms): 12 to 143 s each on 16 vCPUs (AMD EPYC).", "r²SCAN+rVV10 single point on a slab in our DFT code, with a search for lower electronic states, 2 runs (64 to 73 atoms): 55 to 116 s each on 16 vCPUs (AMD EPYC).", "optB88-vdW single point on a slab in our DFT code, with a search for lower electronic states, 2 runs (64 to 73 atoms): 19 to 32 s each on 16 vCPUs (AMD EPYC).", "RPBE single point on a slab in our DFT code, with a search for lower electronic states, 2 runs (64 to 73 atoms): 16 to 31 s each on 16 vCPUs (AMD EPYC, Intel Xeon).", "searches for saddles and their ends with a learned potential, and not DFT (73 atoms): 18 s on one shared H100.", "rev-vdW-DF2 force constants of an adsorbate by finite differences in our DFT code, 2 runs (73 atoms): 346 to 386 s each on 16 vCPUs (AMD EPYC, Intel Xeon)."]}